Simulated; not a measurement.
{"formula": "Ti3NiAl2O", "space_group": "Fd-3m", "property": "phonon-limited electrical resistivity", "method": {"name": "Harmonic phonons and their coupling to the electrons by linear response in r²SCAN, without spin–orbit coupling, and then the Boltzmann equation, whose result our own script scales to the converged plasma energy", "program": "dft", "known_error": "In our tests it gave 0.35 to 1.6 times the measured resistivities of 37 compounds, and typically 0.85 times."}, "notes": ["The mesh of phonons stands for a supercell 11 Å wide. The electrons' smearing of 0.4 eV, with which the phonons were calculated, can hide a weak charge-density wave. For the sums over the Fermi surface, the phonons and their coupling were interpolated onto a much denser mesh.", "In our tests on 20 superconductors, λ in r²SCAN was typically 1.5 times the value inferred from experiment."], "caution": "Some of these results are doubtful; see the notes after them.", "structure": {"origin_choice": 2, "cell": {"a": 11.32}, "sites": [["Ti", "48f", 0.4395, 0.125, 0.125], ["Ni", "16c", 0, 0, 0], ["Al", "32e", 0.2076, 0.2076, 0.2076], ["O", "16d", 0.5, 0.5, 0.5]], "relaxed_in": "r²SCAN", "starting_structure": "a measured one from the Crystallography Open Database"}, "values": {"resistivity_300K_microohm_cm": 130, "resistivity_rise_300K_percent_per_K": 0.41, "resistivity_77K_microohm_cm": 12, "resistivity_of_8nm_wire_along_best_of_three_axes_300K_microohm_cm": 170, "current_weighted_mean_free_path_300K_nm": 2.6, "drude_lifetime_300K_fs": 12, "electronic_thermal_conductivity_by_wiedemann_franz_300K_W_per_m_K": 5.5, "plasma_energy_eV": 1.8, "root_mean_square_fermi_speed_1e6_m_per_s": 0.17, "states_of_both_spins_at_fermi_level_per_eV_per_atom": 0.53, "electron_phonon_coupling_lambda": 0.4, "transport_electron_phonon_coupling": 0.4, "phonon_energy_below_which_half_of_the_transport_coupling_lies_meV": 25, "phonon_energy_below_which_half_of_the_resistivity_at_77K_lies_meV": 23}, "ground_state": {"method": "r²SCAN", "program": "dft", "energy_above_hull_meV_per_atom": 0, "magnetic_order": "none"}, "notes_on_the_results": {"notes": ["In μΩ cm, the resistivity is 1207 times the transport coupling, λ_tr, over the square of the plasma energy in eV, times 0.89 for how fully 300 K excites the phonons, and times 0.99 for the rest: the current favours the states that scatter least, and the bands change within kT of the Fermi level. The rise with temperature and the value at 77 K are by Ziman's formula, which at 77 K lay 10 to 80% above the full Boltzmann equation in our tests.", "The mean free path is so short that a real crystal's resistivity would begin to saturate, below the value given. The wire is a square one along an edge of the cubic cell, whose walls scatter every electron diffusely. Wires in other directions may differ: in our two tests on cubic metals, they gave up to 7% more in NiAl, and about twice as much in ReO₃.", "The mean free path isn't scaled to the converged plasma energy, and its convergence with the mesh for the Fermi surface wasn't checked. With an eighth of the points on the mesh for the Fermi surface, the resistivity comes out within 1%, and the wire's differs by under 1%. The full mesh's density of states is within 3% of the converged one. The phonons' own mesh wasn't refined. At q = (0.5, 0.5, 0.5) in the reciprocal axes of the cell that is given, where a distortion would double the primitive cell, the phonons are merely interpolated, so an instability there could be missed."]}, "run_times": {"this_property": ["r²SCAN single point, 2 runs (28 atoms): 10 s (3×3×3 k-mesh) and 21 s (6×6×6 k-mesh) on 4 vCPUs.", "r²SCAN relaxation (28 atoms, 5×5×5 k-mesh, 2 steps): 7 s on 16 vCPUs (AMD EPYC).", "r²SCAN DFPT electron–phonon coupling with its ground state, Boltzmann resistivity and Eliashberg equations (28 atoms, 108 k-points, 4-point q-mesh, 2,048-point fine k- and q-mesh): 93 min on 60 vCPUs (Intel Xeon).", "Together these used 93 vCPU-hours."]}}